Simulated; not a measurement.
{"material": "amorphous Al₀.₉Si₀.₁N₁.₀₃ on InAlAs₂", "family": "amorphous insulators on silicon, germanium and other cubic channels", "design": {"channel": "InAlAs2", "host": "Al", "guest": "Si", "share": 0.1, "nitrogen": 1}, "what": "one cell of amorphous Al₀.₉Si₀.₁N₁.₀₃", "formula": "Al59N67Si6", "method": "Quenched from the melt with the learned potential PET-MAD, which also gave the vibrations, and relaxed with its cell in r²SCAN (our DFT code). The gap with vibrations is from one snapshot, so its difference from the gap at rest is noisy. A gap is at Γ. It passes over one filled level for every 20 anions, and up to as many empty ones that are spread over fewer than ten atoms. Our DFT code is version 0.2.0, and VASP is version 6.6.1, in our patched build r10. PET-MAD gives forces in two ways, as the gradient of its energy and by a quicker direct prediction, which needn't agree with it. This cell was quenched with the gradient, and the glasses in the method's own check against measurements with the direct forces. The optical permittivity is from r²SCAN in VASP.", "check_against_measurements": {"summary": "This method failed its check, against internal photoemission from one group on 12 channels and photoemission from seven groups on silicon. Between channels, a change in the insulator's conduction edge over the channel's valence edge was 0.68 eV off (root mean square), where 0.5 was allowed and predicting no change gives 0.70. A change of insulator was 0.69 eV off for electrons, against 0.64, and 0.87 for holes, against 0.92. Without silica, both were about twice as far off as predicting no change. Against internal photoemission, the conduction edges of insulators other than silica lay 0.5 eV too low on silicon, on average, and 0.5 eV too high on germanium. Barriers for holes were 0.7 eV too high on average, and Al₂O₃'s and HfO₂'s on silicon 0.9 to 2.3 eV too high. Nine of the alloy channels weren't compared, SiGe among them. The channel's gap, which the barrier for electrons subtracts, is unchecked, as are the density, the permittivity and the bonds.", "properties": {}}, "caveats": ["By our own rule, a cell is partly crystallised if its cations' strongest Bragg peak is over half a perfect crystal's. Glassy ones have 0.15 to 0.4 of it, and some lie between.", "The hybrid's gaps of these glasses can miss those of real films by about 2 eV either way. Silica's is 9.9 eV against a measured 8.9 (Afanas'ev and Stesmans, 2000)."], "quench_ps": 13.8, "partly_crystallised": false, "density_g_cm3": 3.098, "optical_permittivity_zz": 4.408, "gap_ev": {"r2scan": 3.24, "hse06": 3.999, "dielectric_dependent_pbe0": 4.548, "dielectric_dependent_pbe0_with_vibrations": 4.253}, "cations": {"Al": {"anions_around": 4.068, "median_bond_angstrom": 1.899}, "Si": {"anions_around": 4.0, "median_bond_angstrom": 1.734}}, "largest_force_left_ev_angstrom": 0.027, "structure_from_learned_potential": {"lattice_angstrom": [[11.321, 0.0, 0.0], [0.0, 11.321, 0.0], [0.0, 0.0, 11.321]], "sites_fractional": [["Al", 0.4482, 0.8844, 0.6366], ["N", 0.6385, 0.4769, 0.2805], ["Al", 0.7402, 0.9589, 0.2101], ["N", 0.7479, 0.2378, 0.2969], ["N", 0.1506, 0.4737, 0.9585], ["N", 0.3207, 0.8006, 0.1923], ["Al", 0.9241, 0.0368, 0.8094], ["N", 0.3947, 0.4126, 0.3876], ["N", 0.4857, 0.416, 0.6503], ["Al", 0.4561, 0.0511, 0.2997], ["Al", 0.1613, 0.7969, 0.2573], ["N", 0.7718, 0.9887, 0.8484], ["Al", 0.4148, 0.6657, 0.1711], ["Al", 0.2351, 0.4506, 0.385], ["Al", 0.9815, 0.9291, 0.3718], ["Al", 0.7751, 0.8701, 0.967], ["Al", 0.1248, 0.618, 0.7476], ["N", 0.3769, 0.628, 0.5717], ["N", 0.0967, 0.9558, 0.2496], ["Al", 0.2702, 0.752, 0.578], ["N", 0.6346, 0.449, 0.8851], ["Al", 0.1439, 0.3991, 0.6398], ["Al", 0.4692, 0.5174, 0.966], ["Al", 0.3996, 0.3158, 0.5276], ["Al", 0.9627, 0.5138, 0.4773], ["N", 0.6079, 0.0418, 0.2564], ["Si", 0.0005, 0.4953, 0.9493], ["Al", 0.1914, 0.9124, 0.8356], ["N", 0.6854, 0.0877, 0.5349], ["N", 0.7998, 0.66, 0.2241], ["N", 0.1867, 0.4198, 0.2237], ["Al", 0.508, 0.5145, 0.3533], ["N", 0.8405, 0.6348, 0.4737], ["N", 0.1618, 0.9546, 0.0102], ["Al", 0.1372, 0.2674, 0.1793], ["N", 0.9462, 0.9541, 0.5341], ["N", 0.7473, 0.3483, 0.5471], ["N", 0.2468, 0.5044, 0.7258], ["N", 0.0096, 0.769, 0.3607], ["Al", 0.371, 0.8216, 0.3559], ["Al", 0.0167, 0.7712, 0.8938], ["Al", 0.6805, 0.881, 0.756], ["Al", 0.4316, 0.0049, 0.8612], ["N", 0.1024, 0.7165, 0.6071], ["Si", 0.1048, 0.698, 0.45], ["Al", 0.4132, 0.2285, 0.0241], ["Al", 0.0801, 0.541, 0.2298], ["Al", 0.6686, 0.1264, 0.8817], ["N", 0.9823, 0.6145, 0.8434], ["N", 0.629, 0.2152, 0.7462], ["N", 0.483, 0.3004, 0.1535], ["N", 0.1058, 0.5561, 0.4011], ["N", 0.3347, 0.9811, 0.3772], ["N", 0.2254, 0.1956, 0.3012], ["Al", 0.0175, 0.9455, 0.1008], ["Al", 0.6414, 0.3336, 0.1957], ["Al", 0.533, 0.3431, 0.7979], ["N", 0.6569, 0.8997, 0.0776], ["Si", 0.3936, 0.5385, 0.6893], ["N", 0.1886, 0.7285, 0.8807], ["N", 0.7457, 0.4237, 0.0943], ["Al", 0.8969, 0.1673, 0.0358], ["N", 0.7387, 0.5715, 0.6948], ["Al", 0.7659, 0.543, 0.3537], ["N", 0.7335, 0.8189, 0.6127], ["Al", 0.6447, 0.4609, 0.5983], ["Al", 0.9325, 0.6819, 0.1224], ["Al", 0.3188, 0.0921, 0.4895], ["N", 0.9658, 0.1925, 0.4186], ["Al", 0.8892, 0.513, 0.742], ["Al", 0.68, 0.5711, 0.1474], ["N", 0.0064, 0.1356, 0.9177], ["N", 0.4708, 0.1865, 0.398], ["Al", 0.1979, 0.6322, 0.0204], ["N", 0.23, 0.771, 0.4195], ["N", 0.9104, 0.1638, 0.6932], ["N", 0.7595, 0.2242, 0.9703], ["N", 0.8099, 0.9061, 0.3501], ["N", 0.4588, 0.6118, 0.8145], ["N", 0.9733, 0.2611, 0.1548], ["N", 0.163, 0.1067, 0.5572], ["N", 0.3386, 0.5613, 0.0674], ["Al", 0.9909, 0.26, 0.8058], ["N", 0.9245, 0.816, 0.023], ["Al", 0.8505, 0.7482, 0.35], ["Al", 0.8962, 0.1615, 0.262], ["Al", 0.8883, 0.4011, 0.1765], ["Al", 0.2429, 0.1556, 0.6993], ["N", 0.4191, 0.8565, 0.948], ["N", 0.2152, 0.3443, 0.508], ["N", 0.4021, 0.3622, 0.9055], ["N", 0.5534, 0.6385, 0.0705], ["N", 0.1028, 0.6853, 0.1505], ["Al", 0.6382, 0.6085, 0.8227], ["Al", 0.0126, 0.8503, 0.6347], ["N", 0.6752, 0.7617, 0.8737], ["Al", 0.7568, 0.2124, 0.6371], ["N", 0.5189, 0.1083, 0.9574], ["N", 0.878, 0.0395, 0.1457], ["Al", 0.1714, 0.1168, 0.9553], ["N", 0.477, 0.831, 0.4927], ["N", 0.9006, 0.3987, 0.8729], ["N", 0.962, 0.5208, 0.0934], ["Al", 0.2392, 0.0394, 0.2554], ["Al", 0.3145, 0.9076, 0.0707], ["N", 0.8968, 0.4411, 0.3403], ["N", 0.1513, 0.2838, 0.7607], ["Al", 0.2447, 0.3877, 0.8495], ["N", 0.3113, 0.8405, 0.7096], ["N", 0.999, 0.4713, 0.6301], ["Al", 0.1334, 0.2225, 0.4358], ["N", 0.2724, 0.0607, 0.8306], ["Si", 0.7537, 0.3728, 0.9511], ["Si", 0.4869, 0.6835, 0.4839], ["Al", 0.9944, 0.1055, 0.5626], ["Al", 0.2616, 0.4167, 0.0762], ["Al", 0.7732, 0.9446, 0.5098], ["Al", 0.5502, 0.1122, 0.6448], ["N", 0.3796, 0.041, 0.1486], ["Al", 0.3927, 0.2814, 0.2872], ["Si", 0.7357, 0.6725, 0.5771], ["Al", 0.567, 0.7858, 0.9985], ["N", 0.3923, 0.1666, 0.6193], ["N", 0.6129, 0.6001, 0.504], ["Al", 0.5451, 0.0261, 0.0988], ["Al", 0.6375, 0.1483, 0.3833], ["N", 0.2371, 0.2454, 0.0436], ["N", 0.0253, 0.9003, 0.7858], ["N", 0.4525, 0.6632, 0.3331], ["Al", 0.3559, 0.745, 0.8404], ["N", 0.5375, 0.9712, 0.7328], ["Al", 0.8355, 0.3092, 0.4184]]}, "structure_after_r2scan": {"lattice_angstrom": [[10.898, 0.362, -0.068], [0.362, 11.809, -0.212], [-0.068, -0.212, 11.254]], "sites_fractional": [["Al", 0.4402, 0.8828, 0.6306], ["N", 0.6274, 0.4849, 0.2739], ["Al", 0.7459, 0.9656, 0.2085], ["N", 0.736, 0.2468, 0.3027], ["N", 0.1626, 0.4724, 0.9654], ["N", 0.3277, 0.8028, 0.1929], ["Al", 0.9255, 0.0372, 0.8127], ["N", 0.393, 0.4026, 0.3912], ["N", 0.489, 0.4188, 0.6484], ["Al", 0.4589, 0.0428, 0.3047], ["Al", 0.1643, 0.7907, 0.2517], ["N", 0.7706, 0.9915, 0.8551], ["Al", 0.4234, 0.6702, 0.1668], ["Al", 0.2283, 0.4426, 0.3876], ["Al", 0.9813, 0.9191, 0.3689], ["Al", 0.7795, 0.8732, 0.9674], ["Al", 0.1023, 0.6021, 0.7201], ["N", 0.3731, 0.6246, 0.5719], ["N", 0.0981, 0.9468, 0.2525], ["Al", 0.2577, 0.7487, 0.5818], ["N", 0.6381, 0.4553, 0.8804], ["Al", 0.1418, 0.3927, 0.6398], ["Al", 0.4788, 0.5206, 0.9595], ["Al", 0.4011, 0.3142, 0.5286], ["Al", 0.9649, 0.5195, 0.4723], ["N", 0.6113, 0.0537, 0.2537], ["Si", 0.0069, 0.497, 0.9559], ["Al", 0.1866, 0.9156, 0.83], ["N", 0.6831, 0.0903, 0.5342], ["N", 0.7917, 0.658, 0.2271], ["N", 0.1971, 0.4098, 0.2219], ["Al", 0.475, 0.5014, 0.3185], ["N", 0.8493, 0.6451, 0.4724], ["N", 0.1623, 0.9593, 0.0075], ["Al", 0.1417, 0.2673, 0.1718], ["N", 0.9521, 0.9554, 0.5304], ["N", 0.7486, 0.3452, 0.5649], ["N", 0.2441, 0.4983, 0.722], ["N", 0.0051, 0.7645, 0.3396], ["Al", 0.3704, 0.8207, 0.3634], ["Al", 0.0256, 0.7658, 0.8975], ["Al", 0.6858, 0.8851, 0.7576], ["Al", 0.4311, 0.0016, 0.8603], ["N", 0.0871, 0.7155, 0.5998], ["Si", 0.0985, 0.6986, 0.44], ["Al", 0.4185, 0.2336, 0.0129], ["Al", 0.0988, 0.5409, 0.2168], ["Al", 0.6686, 0.13, 0.8872], ["N", 0.983, 0.6106, 0.8508], ["N", 0.6274, 0.2104, 0.7511], ["N", 0.47, 0.3089, 0.1536], ["N", 0.1057, 0.559, 0.3909], ["N", 0.3433, 0.9786, 0.3897], ["N", 0.217, 0.1883, 0.297], ["Al", 0.0194, 0.9475, 0.1014], ["Al", 0.6389, 0.3414, 0.1955], ["Al", 0.5388, 0.3464, 0.7926], ["N", 0.659, 0.9018, 0.08], ["Si", 0.3901, 0.538, 0.6874], ["N", 0.1958, 0.7255, 0.8878], ["N", 0.7466, 0.4243, 0.096], ["Al", 0.8977, 0.1719, 0.0395], ["N", 0.7402, 0.5791, 0.6978], ["Al", 0.7466, 0.5544, 0.3642], ["N", 0.7705, 0.8216, 0.6212], ["Al", 0.6469, 0.4679, 0.6005], ["Al", 0.9365, 0.6857, 0.1326], ["Al", 0.3264, 0.1028, 0.4892], ["N", 0.9569, 0.193, 0.4223], ["Al", 0.8879, 0.511, 0.7504], ["Al", 0.6807, 0.571, 0.1461], ["N", 0.0083, 0.1375, 0.9189], ["N", 0.4583, 0.1822, 0.3999], ["Al", 0.2113, 0.6236, 0.0135], ["N", 0.2232, 0.7738, 0.4213], ["N", 0.9128, 0.1574, 0.6968], ["N", 0.7578, 0.233, 0.9683], ["N", 0.8045, 0.9042, 0.3483], ["N", 0.4565, 0.6119, 0.8138], ["N", 0.9707, 0.2646, 0.159], ["N", 0.1658, 0.1144, 0.5538], ["N", 0.3557, 0.5529, 0.0767], ["Al", 0.9918, 0.2548, 0.8105], ["N", 0.9307, 0.8159, 0.0319], ["Al", 0.841, 0.7492, 0.3482], ["Al", 0.8929, 0.1704, 0.2645], ["Al", 0.8922, 0.4087, 0.1854], ["Al", 0.2422, 0.1575, 0.7002], ["N", 0.4213, 0.861, 0.9434], ["N", 0.2051, 0.3407, 0.5019], ["N", 0.4085, 0.3632, 0.9045], ["N", 0.5618, 0.6484, 0.0583], ["N", 0.1166, 0.6762, 0.1452], ["Al", 0.6381, 0.6175, 0.8271], ["Al", 0.9718, 0.8407, 0.6369], ["N", 0.6794, 0.7688, 0.8687], ["Al", 0.7556, 0.2098, 0.6403], ["N", 0.5166, 0.1047, 0.9594], ["N", 0.8788, 0.0497, 0.1468], ["Al", 0.1767, 0.1133, 0.9581], ["N", 0.4848, 0.8113, 0.4956], ["N", 0.9064, 0.4003, 0.8762], ["N", 0.9647, 0.5219, 0.1024], ["Al", 0.2358, 0.0326, 0.2637], ["Al", 0.3159, 0.905, 0.0718], ["N", 0.8811, 0.4407, 0.3535], ["N", 0.1499, 0.2884, 0.7609], ["Al", 0.2473, 0.3896, 0.8469], ["N", 0.3063, 0.8384, 0.7089], ["N", 0.0024, 0.4881, 0.6312], ["Al", 0.1246, 0.2217, 0.4341], ["N", 0.2674, 0.0567, 0.8234], ["Si", 0.7577, 0.3755, 0.9517], ["Si", 0.4849, 0.6687, 0.48], ["Al", 0.9968, 0.1009, 0.5595], ["Al", 0.2878, 0.41, 0.0805], ["Al", 0.7765, 0.9511, 0.507], ["Al", 0.5499, 0.1101, 0.6493], ["N", 0.378, 0.0277, 0.1579], ["Al", 0.3796, 0.2728, 0.2855], ["Si", 0.7462, 0.6764, 0.5824], ["Al", 0.5726, 0.792, 0.9991], ["N", 0.3931, 0.1774, 0.6242], ["N", 0.628, 0.6009, 0.5022], ["Al", 0.54, 0.0261, 0.1002], ["Al", 0.6337, 0.1543, 0.3825], ["N", 0.2434, 0.2402, 0.0372], ["N", 0.0175, 0.8927, 0.788], ["N", 0.4411, 0.6521, 0.3315], ["Al", 0.355, 0.7475, 0.8394], ["N", 0.5344, 0.9698, 0.7238], ["Al", 0.8273, 0.3156, 0.4259]]}, "run_times": ["r²SCAN and HSE06 on the channel's crystal in our DFT code (8 atoms): 322 s on 16 vCPUs (Intel Xeon).", "melt and quench of the insulator on the channel with PET-MAD, 10 runs (289 atoms): 1,170 to 1,772 s each on 16 vCPUs (AMD EPYC, Intel Xeon).", "r²SCAN relaxation of the stack in our DFT code, 10 runs (289 atoms): 226 to 484 s each on 16 vCPUs (Intel Xeon).", "melt, quench and vibrations of the glass with PET-MAD, on its energy's gradient, 6 runs (132 atoms): 6,051 to 6,151 s each on 4 vCPUs (AMD EPYC).", "r²SCAN relaxation of the glass in our DFT code, 6 runs (132 atoms): 72 to 266 s each on 16 vCPUs (AMD EPYC, Intel Xeon).", "levels of the glass in our DFT code, once with HSE06 and twice with dielectric-dependent PBE0, 6 runs (132 atoms): 98 to 280 s each on 16 vCPUs (AMD EPYC, Intel Xeon)."]}